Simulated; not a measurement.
{"formula": "KCdAcCl6", "space_group": "P-31c", "property": "orbital make-up of the electronic states", "method": {"name": "r²SCAN+rVV10, with Löwdin's projections of the states", "program": "our DFT code", "known_error": "In our tests on 61 crystals, our DFT code and VASP agreed within 0.05 eV on a centre and 1 point on a share nine times in ten, but another choice of orbitals often changes a share by 10 to 60% of itself, and typically moves a centre by 0.1 eV, or by 0.3 for an early metal's d and 0.7 for a metal's p."}, "notes": ["Our DFT code projects the states on free atoms' orbitals, made orthogonal by Löwdin's method, and our own script averages over energy, so counts and shares are approximate.", "A shell's centre is the mean energy of the middle 80% of its filled states, over all its element's atoms, and its marks are the means around their 10% and 90% points. Its count includes its share of the bonds, so a formally empty shell has one too.", "In our tests against measurement (in arXiv:1505.05245 and arXiv:2007.11150), r²SCAN put the d states of Zn and Cd 1.6 to 3.2 eV too high.", "Energies are from the valence-band top, and states are counted down to −12 eV, or −17 for K 3p, Cd 4d, Ac 6d and Cl 3p. A shell may have gaps between its marks, so its centre is a mean and needn't be a level. Weight in a distant band can pull a mark far out, and the centre too.", "The shares of the highest filled and the lowest empty state are means over any states that are degenerate with them. Those within 0.3 eV can differ, since a flatter band nearby can outweigh that state.", "The d shell of Ac is wide enough to take in part of the neighbours' states, so its weight in the filled states can be too high.", "The f shell of Ac is empty in the free atom, so its count is mixed in from other states, and its weight in the filled states depends much on the projection.", "The values leave out spin–orbit coupling.", "The remaining notes are on the crystal's structure and ground state.", "The gap of a halide in r²SCAN+rVV10 is typically 25 to 35% too narrow, by our tests."], "caution": "Some of these results are doubtful; see the notes after them.", "structure": {"cell": {"a": 7.182, "c": 12.804}, "sites": [["K", "2b", 0, 0, 0], ["Cd", "2c", "1/3", "2/3", 0.25], ["Ac", "2d", "2/3", "1/3", 0.25], ["Cl", "12i", 0.027, 0.3749, 0.1304]], "relaxed_in": "r²SCAN+rVV10", "starting_structure": "a calculated one from the Alexandria database"}, "values": {"filled_shells": {"K 3p": {"electrons_per_atom": 6.0, "centre_eV": -10.76, "lower_mark_eV": -10.8, "upper_mark_eV": -10.7}, "Cd 4d": {"electrons_per_atom": 10.0, "centre_eV": -6.06, "lower_mark_eV": -6.2, "upper_mark_eV": -5.7}, "Ac 6d": {"electrons_per_atom": 1.5, "centre_eV": null, "lower_mark_eV": null, "upper_mark_eV": -0.6}, "Ac 5f": {"electrons_per_atom": 0.5, "centre_eV": -0.93, "lower_mark_eV": -6.5, "upper_mark_eV": -0.2}, "Cl 3p": {"electrons_per_atom": 5.6, "centre_eV": -0.85, "lower_mark_eV": -2.1, "upper_mark_eV": -0.1}}, "shares_within_0.3_eV_of_the_valence_band_top_percent": {"Cl 3p": 95, "Cd 4d": 3, "Ac 5f": 1, "Ac 6d": 1, "the rest": 1}, "shares_within_0.3_eV_of_the_conduction_band_bottom_percent": {"Ac 6d": 12, "Cl 3p": 11, "Ac 5f": 1, "the rest": 76}, "shares_of_the_highest_filled_state_percent": {"Cl 3p": 96, "Cd 4d": 2, "the rest": 1}, "shares_of_the_lowest_empty_state_percent": {"Ac 6d": 8, "Cl 3p": 8, "the rest": 84}}, "ground_state": {"method": "r²SCAN+rVV10", "program": "our DFT code", "energy_above_hull_meV_per_atom": 107, "magnetic_order": "none"}, "notes_on_the_results": {"notes": ["Part of Ac 6d lies far down, among the s bands, which pull its lower mark down to −13.2 eV, and can pull its centre too, which comes out at −3.80 eV, so neither is given as a value.", "The highest energy at which K 3p holds most of the states is −10.69 eV, and the next band begins 4.50 eV above that.", "The rest of the states lies in shells that aren't named, such as most elements' outer s, or in no orbital, as between the atoms. At the conduction-band bottom it is so large that the named shells are a poor description. Most metals' empty p shells aren't projected on, so their neighbours' counts and shares take in part of that weight."]}, "run_times": {"this_property": ["Our DFT code, r²SCAN+rVV10 single point with density of states (18 atoms, 48 k-points, 405-point k-mesh for the density of states): 65 s on 16 vCPUs (Intel Xeon)."]}}